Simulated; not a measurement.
{"formula": "Ca3MgO4", "space_group": "Cmmm", "property": "point defect", "of": {"defect": "interstitial Ca"}, "method": {"name": "r²SCAN supercell at one k-point, searched from several starting structures in PBEsol, corrected for its size, and set against HSE06's band edges", "program": "VASP 6.6.1, with our DFT code for the band edges and the permittivity, and pydefect 0.10.1 for the correction"}, "notes": ["Charges from +2 to 0 were calculated, in a supercell of 72 atoms whose images lie 9.9 Å apart. There, at one mean-value k-point, away from Γ, VASP relaxed eight defect structures with PBEsol, and then, with r²SCAN, the best at each charge that the defect held. A relaxation stops, often at its first step in the second functional, once it is predicted to gain under 4 meV more in the first or 8 meV in the second, and that gain is counted. One that runs out of steps may have up to 50 meV left. The size correction (after Kumagai and Oba) uses a static permittivity of 16.3 to 19.0 by axis.", "Only its likeliest places were calculated, so a lower one may have been missed. Only the nearest neighbours are listed, so longer bonds may be left out. HSE06 often makes so wide a gap too narrow, by a few tenths of an eV or, in the widest, by over 2 eV, so levels may lie further from one edge or both than is given, and one just inside the true gap may be missed. The edges' error also passes into the formation energies of charged states, and of those with a shallow or localised carrier.", "The remaining notes are on the crystal's structure and ground state.", "The gap in r²SCAN is typically 20 to 30% too narrow, by our tests."], "caution": "Some of these results are doubtful; see the notes after them.", "values": {"host_band_gap_eV": 5.61, "stable_charges": [2, 1, 0], "further_charges_may_be_stable": true, "transition_levels": [{"charges": "+2/+1", "above_valence_band_eV": 4.76, "below_conduction_band_eV": 0.85}, {"charges": "+1/0", "above_valence_band_eV": 5.38, "below_conduction_band_eV": 0.23}], "formation_energy_with_fermi_level_at_valence_band_top_eV": {"+2": -2.52, "+1": 2.25, "0": 7.63}, "formation_energy_with_fermi_level_in_mid_gap_eV": 3.1, "growth_for_these_energies": {"favours_the_defect": "most", "chemical_potentials_from_elements_at_0_K_eV": {"Ca": -0.49}, "in_equilibrium_with": ["the phases into which the crystal would decompose, in its place", "elemental Mg", "solid CaO from the Materials Project", "solid MgO from the Materials Project"]}, "opposite_growth": {"chemical_potentials_from_elements_at_0_K_eV": {"Ca": -5.34}, "in_equilibrium_with": ["the phases into which the crystal would decompose, in its place", "O₂ gas at 1000 K and 1 bar", "solid CaO from the Materials Project"], "adds_to_formation_energy_eV": 4.85}, "unpaired_electrons": {"+2": 0, "+1": 1, "0": 0}, "capture_of_a_carrier": {"charge_before": 1, "captures": "hole", "zero_phonon_line_eV": 4.76, "relaxation_energy_eV": 1.29, "mean_phonon_energy_meV": 50, "huang_rhys_factor": null, "classical_barrier_to_nonradiative_capture_eV": 2.35, "emission_peak_if_radiative_eV": 3.48, "emission_width_at_300_K_eV": 0.69}}, "structure": {"cell": {"a": 6.602, "b": 9.329, "c": 3.302}, "sites": [["Ca", "2a", 0, 0, 0], ["Ca", "4f", 0.25, 0.25, 0.5], ["Mg", "2b", 0.5, 0, 0], ["O", "4h", 0.2641, 0, 0.5], ["O", "4i", 0, 0.2577, 0]], "relaxed_in": "r²SCAN", "starting_structure": "a calculated one from the Alexandria database"}, "ground_state": {"method": "r²SCAN", "program": "our DFT code", "energy_above_hull_meV_per_atom": 85, "magnetic_order": "none"}, "notes_on_the_results": {"notes": ["Aligned by the mean electrostatic potential, HSE06's valence-band top lies 0.76 eV below r²SCAN's, and its conduction-band bottom 0.38 eV above r²SCAN's, whose gap is 4.47 eV with the supercell's settings. Unless it is said below, a deep level stays put while those edges move, so its depth changes by that edge's shift.", "At a charge of +2, it has 5 O at 2.11 to 2.51 Å and 2 Mg at 2.43 Å, and 2 Mg atoms have moved 0.8 Å away from it. At a charge of +1, with one unpaired electron and 53% of the atoms' spin on one Ca and one Mg, it has 4 O at 2.10 to 2.36 Å, and one Mg atom has moved 1.1 Å away from it. At a charge of 0, it has 4 O at 2.09 to 2.40 Å, and one Mg atom has moved 1.0 Å away from it.", "These energies put the crystal 85 meV per atom above its competing phases of other formulas, so it is taken as level with them, which narrows the chemical potentials' range or fixes them. From its element at 0 K, whatever else that would form, it costs 0.49 eV less.", "At a charge of +1 the defect can capture a hole from the valence-band top, which frees 4.76 eV. The atoms then move, by 7.6 amu^½ Å in mass-weighted distance, and give 1.29 eV to phonons, so the emission peaks at 3.48 eV. Of that relaxation, 0.41 eV is the correction for the cell's size, mostly for the ions' polarisation beyond it. The motion and its forces are only those within the cell. By the forces that set off that motion, the phonons' mean energy is 50 meV, and so the Huang–Rhys factor is 26. That makes the band 0.60 eV wide at half its height in the cold, and 0.69 eV at 300 K. The two states' parabolas cross 2.3 eV up, which is the classical barrier to capture without light. Any error in HSE06's gap passes into these energies. Stiff modes rule the phonons' mean energy, and far softer ones the atoms' motion, so that Huang–Rhys factor can't be trusted. The hole is taken from its band's edge, though by this method it first traps itself in this crystal, by 0.32 eV, which would lower the zero-phonon line by as much. In our tests in GaN, this method's emission peaks were 0.15 to 0.9 eV too low.", "No run was made at a negative charge, since the search stops where PBEsol shows no level of the defect's own for more electrons, so such a state isn't ruled out.", "O₂ is taken as no richer than at 1000 K and 1 bar, and all else is at 0 K. With the Fermi level less than 1.26 eV above the valence-band top its energy is below zero, so it would form until it had pushed the Fermi level back. No growth is in equilibrium with so unstable a crystal. Its own atoms' chemical potentials are on average 0.08 eV higher than those that are used, and one element's may be many times that, which would shift the formation energies, but not the levels."], "on_the_method": {"known_error": "This sort of defect wasn't checked systematically, but donors' levels deeper than 0.1 eV were 0.4 eV from measured ones on average, and anion vacancies' 0.6 eV; formation energies were 0.5 eV off for Schottky and Frenkel pairs, nearly all in halides, and a like calculation of neutral oxygen vacancies was 0.8 eV off."}}, "run_times": {"this_property": ["Our DFT code, r²SCAN single point (8 atoms, 96 k-points): 4 s on 4 vCPUs (AMD EPYC).", "Our DFT code, HSE06 single point with band energies (8 atoms, 54 k-points, bands at 1 k-point): 13 s on 16 vCPUs (AMD EPYC).", "Our DFT code, r²SCAN single point with band energies (8 atoms, 225 k-points, bands at 4 k-points): 6 s on 4 vCPUs (AMD EPYC).", "Our DFT code, r²SCAN DFPT Γ-point phonons, permittivity and Born charges with their ground state (8 atoms, 96 k-points, further k-points of its own for the field's response): 14 s on 16 vCPUs (AMD EPYC).", "pydefect, finite-size charge corrections, 10 runs: 2 to 4 s each on 4 vCPUs (AMD EPYC), summing to 27 s.", "Its runs, timed or not, include those on the perfect crystal, and any on an element, but not those behind its hull of competing phases."]}}